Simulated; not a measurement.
{"formula": "BaY2In2", "space_group": "P4/mbm", "property": "plasma frequency and Fermi velocity", "method": {"name": "r²SCAN", "program": "The DFT code and BoltzTraP2 26.3.1", "known_error": "In our tests on 28 metals, its plasma frequencies missed the measured ones by 13% in the median and were mostly too high, most of all in the magnets Fe and FeSn, at 1.7 and 2.6 times the measured."}, "notes": ["BoltzTraP2 interpolated the bands from 190 irreducible k-points. The sums over the Fermi surface are at 300 K, without spin–orbit coupling. The plasma frequency is Drude's, unscreened. All electrons are taken to have one mean free path λ, which isn't calculated. Correlations that make electrons heavier are left out.", "These are the figures of the magnetic order that is given, and can change much with that order."], "caution": "The crystal's structure or ground state is in some doubt; see the notes after the results.", "structure": {"cell": {"a": 9.447, "c": 3.469}, "sites": [["Ba", "2a", 0, 0, 0], ["Y", "4g", 0.1253, 0.6253, 0], ["In", "4h", 0.3284, 0.8284, 0.5]], "relaxed_in": "r²SCAN", "starting_structure": "a calculated one from the Alexandria database"}, "values": {"plasma_frequency_eV": 2.83, "rms_fermi_velocity_1e5_m_per_s": 3.64, "resistivity_times_mean_free_path_1e-16_ohm_m2": 24.8, "lowest_plasma_frequency_eV": 2.03, "highest_plasma_frequency_eV": 3.96, "resistivity_times_mean_free_path_along_best_axis_1e-16_ohm_m2": 14.3, "resistivity_times_mean_free_path_along_worst_axis_1e-16_ohm_m2": 39.0, "spin_polarisation_of_current_percent": -11}, "ground_state": {"method": "r²SCAN", "program": "dft", "energy_above_hull_meV_per_atom": 89, "magnetic_order": "ferromagnetic", "kind_of_order_is_decided_in_this_method": false}, "notes_on_the_results": {"notes": ["The plasma frequency is 2.03 eV in the ab plane and 3.96 along c, with a root mean square of 2.83.", "The resistivity times λ is 39.0 × 10⁻¹⁶ Ω m² in the ab plane and 14.3 along c, with a harmonic mean of 24.8.", "The mean plasma frequency is 1.89 eV for the majority spin and 2.10 eV for the minority spin, which add in squares. In these sums the two spins have 0.40 and 0.31 states per eV and atom, with root-mean-square velocities of 3.26 and 4.08 × 10⁵ m/s. With one relaxation time, the current's spin polarisation is 11%, in favour of the minority spin.", "The remaining notes are on the crystal's structure and ground state.", "The magnetic order is undecided, since a rougher run with opposed spins, which are slight within the atomic spheres, ended near or below parallel spins and wasn't followed up. DFT often gives a metal weak moments that the real one lacks, so this one's may not be real."]}, "run_times": {"this_property": ["r²SCAN single point with band energies, 5 runs (10 atoms, 288 k-points, spin-polarised): from 15 s (bands at 190 k-points) to 53 s (bands at 320 k-points) on 16 vCPUs, summing to 2.4 min.", "BoltzTraP2, band interpolation and Boltzmann transport, 3 runs (10 atoms): from 6 s (14 bands, 84 irreducible k-points) to 7 s (14 bands, 190 irreducible k-points) on 4 vCPUs (AMD EPYC), summing to 20 s.", "Together these used 39 vCPU-minutes."]}}